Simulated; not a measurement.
{"formula": "Fe5Al8", "space_group": "I-43m", "property": "magnetic ground state among collinear orders", "method": {"name": "r²SCAN", "program": "dft", "known_error": "On metals of V to Ni other than oxides and halides in our tests, it told rightly whether a magnet has a net moment or is an antiferromagnet in 82 of 96, made strong magnets' net moments 14% too large on average, and gave moments to 13 of 22 that have no magnetic order."}, "notes": ["The moments are spins alone, and a site's is that within a sphere whose radius is about 0.4 of its atom's shortest bond.", "A label such as Fe1 counts that element's sites, in the structure's order.", "r²SCAN puts the magnetic metals Cr, Fe and Co too low in energy beside many of their compounds, so one that has been made can seem unstable, most of all where that element is among its competing phases.", "r²SCAN can give a metal moments that are too large, or that the real one lacks, and can choose the wrong order."], "caution": "Some of these results are doubtful; see the notes after them.", "values": {"magnetic_order": "antiferromagnetic", "kind_of_order_is_decided_in_this_method": true, "net_moment_μB_per_formula_unit": 0.0, "site_moments_μB": {"Fe1": [2.0, -2.0], "Fe2": [2.39, -2.39], "Al1": [0.08, -0.08]}, "list_of_orders": [{"order": "the ground state's order (spins opposed in none of the Fe2–Fe2 pairs at 2.48 Å, none of the Fe1–Fe2 pairs at 2.67 Å and all at 4.13 Å)", "energy_meV_per_magnetic_atom": -26}, {"order": "parallel spins", "energy_meV_per_magnetic_atom": 0}, {"order": "spins opposed in none of the Fe2–Fe2 pairs at 2.48 Å, 1/3 of the Fe1–Fe2 pairs at 2.67 Å and 1/3 at 4.13 Å", "energy_meV_per_magnetic_atom": 81}, {"order": "spins opposed in all of the Fe2–Fe2 pairs at 2.48 Å, 1/4 of the Fe1–Fe2 pairs at 2.67 Å and 3/4 at 4.13 Å", "energy_meV_per_magnetic_atom": 163}]}, "structure": {"cell": {"a": 8.81}, "sites": [["Fe", "8c", 0.1687, 0.1687, 0.1687], ["Fe", "12e", 0.3592, 0, 0], ["Al", "8c", 0.3945, 0.3945, 0.3945], ["Al", "24g", 0.1893, 0.1893, 0.4619]], "relaxed_in": "r²SCAN", "starting_structure": "a calculated one from the Materials Project"}, "ground_state": {"method": "r²SCAN", "program": "dft", "energy_above_hull_meV_per_atom": 43}, "notes_on_the_results": {"notes": ["By their coarse meshes of k-points, the list's energies can be several meV off.", "Spins are parallel out to 2.69 Å, and opposed in all of the Fe1–Fe2 pairs at 4.13 Å and in none of the Fe1–Fe1 pairs at 4.20 Å.", "This is the lowest state found from 52 collinear starts. The list's distances and energies, per Fe, are from rougher runs with fewer k-points, on the structure relaxed from parallel spins. With the two compared states relaxed and with the full k-points, this state lies 31 meV per Fe below parallel spins. The list leaves out further states, from +93 up."]}}